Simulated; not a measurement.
{"property": "migration barrier of a dopant or an impurity", "host": "Si3N4", "host_structure": "β-phase", "guest": "Ag", "defect": "interstitial Ag", "charge": 1, "unpaired_electrons": 0, "choice_of_charge": "A rough first look in r²SCAN tried the charges +2, +1 and 0, and set aside +2, for which it had no lowest form that held its carriers. This one was taken as the lowest of the rest over part of the gap. It needn't be the stable one at a given Fermi level.", "definition": "The highest point of the lowest path that was found on which the guest can travel without end in at least one direction, counted from the defect's lowest form (a form is a relaxed local minimum), at a fixed charge and spin. As for diffusion in equilibrium, the path needn't pass through that form, though a guest that starts there has to get out of it first. The guest may take a host atom's site while that atom stays beside it (within 3.3 Å for the lowest form, unless the path has a lower one, and about 4.3 Å on the way, or 0.3 Å more in the larger cell). It leaves out the energy to form the defect, and any trapping at others.", "method": "Plane-wave PAW DFT in our DFT code, on the host's r²SCAN lattice, with the supercell fixed and all atoms free. Forms were relaxed from many starts and joined by climbing-image elastic bands, in r²SCAN at 420 eV, in 126 sites with one mean-value k-point. The search then went on from its low forms and hops in 280 sites with the Γ point. In all it took 50 relaxations and 8 bands in r²SCAN. r²SCAN's barrier is from single points on the deciding structures, at 520 eV with one mean-value k-point. HSE06's adds to each of those the change from r²SCAN to HSE06 in the 126-site cell, where both relaxed the forms and the bands. HSE06 had no search of its own. The barrier has no spin polarisation. Single points at 420 eV, with the searches' k-points, then tested the lowest form and the highest saddle against r²SCAN's triplet and, if that lay under 2.5 eV above, against a start with opposite spins. Warnings about magnetism can come from those. A charged cell has a uniform background, and no correction, which would nearly cancel in a barrier. There is no zero-point, thermal, spin–orbit or added dispersion term.", "known_errors": "Against measured barriers of interstitials, r²SCAN missed 13 in covalent semiconductors, mostly silicon, by 0.11 eV on average (at worst 0.75 too low); 5 of H, Li and He in TiO₂, SnO₂ and In₂O₃ by 0.42 eV on average (at worst 1.15 too low); and 10 loosely measured ones, most in nitrides, by 0.43 eV on average (at worst 1.15 too low). HSE06 did about as well. None was of a halogen or in HfO₂, ZrO₂ or Al₂O₃, and a measured barrier can include trapping or be along a harder direction. The search can miss a lower form or path. A second one, with other random starts and twice the effort, moved 3 of 97 barriers by over 0.1 eV. VASP, on the same structures, came within 0.02 eV of 18 r²SCAN barriers of closed-shell defects in hosts with a gap, on average, and 0.11 at worst.", "migration_barrier_eV": {"r2SCAN": 0.07, "HSE06": 0.07}, "r2SCAN_barrier_is_for_travel": "along [0 0 1]", "directions": {"about": "These are r²SCAN's as relaxed, and those by extent count from form A. Directions and planes are in the conventional cell, and stand for their equivalents, which together may span more dimensions than one path does. All but the lowest had a lighter search, and so are upper bounds.", "r2SCAN_barriers_by_extent_of_travel_eV": {"along [0 0 1]": 0.07}}, "path": {"about": "Structures and energies here are r²SCAN's as relaxed, before the final single points, and energies count from form A. A letter stands for all of a form's copies by symmetry, and a hop may be taken either way. Up to five of the lowest forms are listed, with those on the path. Other atoms than those named may lie well off their sites.", "forms": {"A": {"r2SCAN_energy_eV": 0.0, "is": "Ag between the sites. Nearest to the guest are 3 N at 2.40 Å, 3 Si at 2.75 Å and at least 6 N at 2.81 to 2.82 Å."}, "B": {"r2SCAN_energy_eV": 6.18, "is": "Ag between the sites. Nearest to the guest are 5 N at 2.07 to 2.32 Å and 5 Si at 2.27 to 2.45 Å."}, "C": {"r2SCAN_energy_eV": 7.56, "is": "Ag between the sites. Nearest to the guest are 2 N at 1.94 Å and 6 Si at 2.42 Å."}}, "hops": [{"hop": 1, "between": ["A", "A"], "largest_moves": "Ag by 1.5 Å", "r2SCAN_energies_along_it_eV": [0.0, 0.06, 0.07, 0.04, 0.0], "is_the_highest": true}], "a_sequence_of_hops_that_repeats": [1], "at_the_highest_saddle": "Nearest to the guest are 6 N at 2.52 Å and at least 6 Si at 2.83 to 2.84 Å."}, "r2SCAN_as_relaxed_by_sites_in_the_supercell_eV": {"126": 0.07, "280": 0.07, "126, for the larger cell's form and saddle": 0.07}, "structures": {"about": "The cells are the host's r²SCAN ones. The atoms are those within 4.5 Å of the guest, in Å from it, as r²SCAN relaxed them. The saddle needn't lie beside the lowest form.", "space_group": "P6_3/m (176)", "conventional_cell_ang": [[7.605, 0.0, 0.0], [-3.803, 6.587, 0.0], [0.0, 0.0, 2.906]], "supercell_ang": [[0.0, 0.0, 14.528], [15.211, 0.0, 0.0], [-7.606, 13.173, 0.0]], "lowest_form": ["Ag 0.00 0.00 0.00", "N -1.03 2.17 0.00", "N -1.36 -1.97 0.00", "N 2.39 -0.19 0.00", "Si -2.49 1.17 0.00", "Si 2.25 1.57 0.00", "Si 0.23 -2.74 0.00", "N -2.40 0.20 -1.44", "N 1.38 1.98 -1.44", "N 1.03 -2.18 -1.44", "N 1.38 1.98 1.45", "N -2.40 0.20 1.45", "N 1.03 -2.18 1.45", "Si -0.21 2.70 -1.46", "Si -2.23 -1.54 -1.46", "Si 2.45 -1.17 -1.46", "Si -0.21 2.70 1.47", "Si -2.23 -1.54 1.47", "Si 2.45 -1.17 1.47", "N -1.02 2.17 -2.90", "N 2.39 -0.21 -2.90", "N -1.37 -1.96 -2.90", "N -1.02 2.17 2.91", "N -1.37 -1.97 2.91", "N 2.39 -0.21 2.91", "Si -2.43 1.16 -2.91", "Si 2.21 1.52 -2.91", "Si 0.21 -2.68 -2.91", "Si -2.43 1.16 2.92", "Si 2.21 1.52 2.92", "Si 0.21 -2.68 2.92", "N -3.83 2.21 0.00", "N 3.83 2.21 0.00", "N 0.00 -4.42 0.00"], "highest_saddle": ["Ag 0.00 0.00 0.00", "N -1.03 2.18 0.72", "N -1.37 -1.98 0.72", "N 2.40 -0.20 0.72", "N 1.37 1.98 -0.72", "N 1.03 -2.18 -0.72", "N -2.40 0.20 -0.72", "Si 2.25 1.56 0.74", "Si -2.47 1.17 0.74", "Si 0.22 -2.73 0.74", "Si -0.22 2.73 -0.74", "Si 2.47 -1.17 -0.74", "Si -2.25 -1.56 -0.74", "N 1.37 1.97 2.17", "N -2.39 0.21 2.17", "N 1.02 -2.18 2.17", "N -1.02 2.18 -2.18", "N 2.39 -0.21 -2.18", "N -1.37 -1.97 -2.18", "Si -0.21 2.69 2.19", "Si -2.22 -1.53 2.19", "Si 2.43 -1.16 2.19", "Si 2.22 1.53 -2.19", "Si -2.43 1.16 -2.19", "Si 0.21 -2.69 -2.19", "N -1.02 2.17 3.63", "N 2.39 -0.21 3.63", "N -1.37 -1.97 3.63", "N 1.37 1.97 -3.63", "N -2.39 0.21 -3.63", "N 1.02 -2.17 -3.63", "N -3.83 2.21 0.72", "N 3.83 2.21 0.72", "N 0.00 -4.42 0.72", "N 0.00 4.42 -0.73", "N -3.83 -2.21 -0.73", "N 3.83 -2.21 -0.73"]}, "warnings_in_any_run_including_those_set_aside": {"cutoff_below_recommended": "The cutoff of 420 eV is below the recommended 500 eV.", "lost_moment": "An atom or the cell lost its initial magnetic moment."}, "run_times": ["a first look at one charge, with several r²SCAN relaxations side by side, in our DFT code (127 atoms): 505 s on 16 vCPUs (AMD EPYC).", "a stretch of the search, which is many r²SCAN relaxations and elastic bands, in our DFT code, 2 runs (127 to 281 atoms): 615 to 1,211 s each on 16 vCPUs (AMD EPYC).", "r²SCAN single point, in our DFT code, 2 runs (127 atoms): 23 to 25 s each on 16 vCPUs (AMD EPYC).", "r²SCAN single point, at the higher cutoff and on the finer mesh, in our DFT code, 2 runs (281 atoms): 49 to 60 s each on 16 vCPUs (AMD EPYC).", "relaxations in r²SCAN and then in HSE06, in our DFT code (127 atoms): 79 s on 16 vCPUs (AMD EPYC).", "elastic bands in r²SCAN and then in HSE06, with their ends' relaxations, in our DFT code (127 atoms): 283 s on 16 vCPUs (AMD EPYC).", "HSE06 single point, in our DFT code (127 atoms): 54 s on 16 vCPUs (AMD EPYC).", "r²SCAN single points that test a closed shell against spin-polarised states, in our DFT code, 3 runs (127 to 281 atoms): 64 to 264 s each on 16 vCPUs (AMD EPYC, Intel Xeon)."]}